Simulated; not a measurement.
{"formula": "Zr4NiSi", "space_group": "I422", "property": "Bader charges", "method": {"name": "r²SCAN, with Bader's analysis of the density", "program": "our DFT code", "known_error": "In our tests on over 100 crystals, our DFT code's and VASP's mean charges of an element differed by 0.01 e in the median, and by about 0.3 e at most, in perchlorates, where our DFT code's match a calculation with all the electrons."}, "notes": ["A Bader charge is not an oxidation state: in a salt it's usually smaller, and in an alloy it also counts how the atoms share the space.", "Our own script averages the atoms' charges, and gives any maximum of the density on a bond between two like atoms of a non-metal or metalloid to those atoms.", "Electrons between the atoms, as in an electride, count as an atom's unless the density has a maximum there."], "values": {"mean_charges_e": {"Zr": 0.8, "Ni": -1.42, "Si": -1.77}, "mean_basin_volumes_Å3": {"Zr": 18.3, "Ni": 18.5, "Si": 21.8}}, "structure": {"cell": {"a": 6.502, "c": 5.371}, "sites": [["Zr", "8j", 0.1604, 0.6604, 0.25], ["Ni", "2a", 0, 0, 0], ["Si", "2b", 0, 0, 0.5]], "relaxed_in": "r²SCAN", "starting_structure": "a calculated one from the Alexandria database"}, "ground_state": {"method": "r²SCAN", "program": "our DFT code", "energy_above_hull_meV_per_atom": 42, "magnetic_order": "none"}, "run_times": {"this_property": ["Our DFT code, r²SCAN single point with Bader charges (6 atoms, 768 k-points): 18 s on 4 vCPUs (AMD EPYC)."]}}